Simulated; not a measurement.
{"formula": "MgNiF6", "space_group": "R-3m", "property": "refractive index and optical absorption", "method": {"name": "r²SCAN+U+rVV10 by independent particles, moved to HSE06's gap, without excitons, local fields, phonons or spin–orbit coupling", "program": "dft"}, "notes": ["Local fields would lower the index and the absorption most for light polarised perpendicular to its chains.", "The onsets share the error of HSE06's gap. In our tests on eight compounds of Cr, Fe, Co or Ni without moments, HSE06's gap was always wider than the measured one, by 0.5 to 2.3 eV, about as much as it lay above plain r²SCAN's.", "Coordinates of k are in the reciprocal axes of the conventional cell.", "The remaining notes are on the crystal's structure and ground state.", "In a compound of low-spin Fe, Co or Ni without moments, the gap in r²SCAN+U+rVV10 can be too wide as well as too narrow."], "caution": "Some of these results are doubtful; see the notes after them.", "values": {"refractive_index_at_long_wavelengths": 1.65, "electronic_permittivity": 2.72, "refractive_index_at_589_nm": 1.7, "refractive_index_at_589_nm_by_polarisation": {"across c": 1.65, "along c": 1.79}, "birefringence_at_long_wavelengths": 0.124, "birefringence_at_589_nm": 0.141, "abbe_number": 17, "onset_of_direct_absorption_at_1_per_μm_eV": 4.5, "onset_above_band_gap_eV": 0.24, "onset_of_direct_absorption_at_10_per_μm_eV": 4.62, "direct_absorption_at_589_nm_per_μm": 0, "efficiency_of_an_ideal_solar_cell_0.5_μm_thick_by_direct_absorption_percent": 0.0}, "structure": {"cell": {"a": 8.431, "c": 5.238}, "sites": [["Mg", "3a", 0, 0, 0], ["Ni", "3b", 0, 0, 0.5], ["F", "18h", 0.0944, 0.9056, 0.7141]], "relaxed_in": "r²SCAN+U+rVV10 (U = 2.4 eV on Ni)", "starting_structure": "a guess, made by putting other elements into another crystal's structure, and relaxing or resizing it with learned potentials"}, "ground_state": {"method": "r²SCAN+U+rVV10", "program": "dft", "energy_above_hull_meV_per_atom": 149, "magnetic_order": "none"}, "notes_on_the_results": {"notes": ["The shift to HSE06's gap, of 1.66 eV, is probably set by d or f levels. It would then be false for the other transitions, and this spectrum far from the real one.", "Every transition is moved up by 1.66 eV, which makes the least direct gap 4.32 eV, as in HSE06. The band gap in HSE06 is 4.25 eV, and without phonons nothing is absorbed between the two.", "The transition across r²SCAN+U+rVV10's least direct gap, at the zone-boundary point k = (0, 1, 0.5), is forbidden or nearly so: its Kane energy 2|p|²/m is under 0.01 eV. The first transition at that point whose mean Kane energy is 1 eV or more lies 0.50 eV higher.", "The polarisations' onsets lie close together: their spread, from where one reaches 1 per μm to where all do, is 0.02 eV.", "Up to 11 eV, the mean ε₂, smoothed by 0.1 eV, has peaks of 6.9 at 5.0 eV, 2.0 at 6.1 eV and 5.0 at 6.8 eV.", "If this gap lies between the filled and the empty d levels of Ni, HSE06 may overstate it, since in pyrite it sets such levels over 1 eV farther apart than GW does (Zhang and Jiang, 2021, Front. Chem. 9, 747972). The onsets would then be too high, and the index too low.", "The remaining notes are on the crystal's structure and ground state.", "The crystal lies 149 meV per atom above another structure of this formula, one from the Materials Project in space group R-3."], "on_the_method": {"known_error": "In our test on pyrite, in which so large a shift was set by d levels, this method put the edge of absorption over 1 eV too high."}}, "run_times": {"this_property": ["HSE06 single point with band energies (8 atoms, 5×5×5 k-mesh, bands at 3 k-points): 16 s on 16 vCPUs (Intel Xeon).", "r²SCAN+U+rVV10 single point with independent-particle optics (8 atoms, 7×7×7 k-mesh, 65 bands, k·p interpolation between the k-points): 29 s on 4 vCPUs (Intel Xeon).", "r²SCAN+U+rVV10 single point with independent-particle optics (8 atoms, 7×7×7 k-mesh, 1 k-point for the optics, 19 empty bands): 18 s on 4 vCPUs (Intel Xeon).", "Together these used 7.4 vCPU-minutes."]}}